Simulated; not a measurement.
{"formula": "RbSm2CuS4", "space_group": "Cmcm", "property": "electric field gradients and quadrupole couplings", "method": {"name": "r²SCAN", "program": "our DFT code", "known_error": "In our tests on 74 crystals, 83 quadrupole couplings of various elements lay typically 10% from the measured ones, and within 25% four times in five, though small ones can be far off."}, "notes": ["The gradients are for atoms at rest. Vzz is the tensor's principal value of largest size. A coupling is the size of eQVzz/h, for the isotope's tabulated quadrupole moment Q (Stone, IAEA, INDC(NDS)-0833, 2021). A site's number counts its element's sites in the structure's order.", "Any hyperfine field from the 4f moments of Sm is left out.", "The remaining notes are on the crystal's structure and ground state.", "Sm is calculated as trivalent, with its 4f electrons held in the core, so their moment and levels are left out. Its PAW file is pslibrary's, regenerated with an added f projector that was set by agreement with VASP.", "Sm's empty 4f level may really lie below the conduction band, and narrow the gap.", "r²SCAN puts Cu's and Ag's filled d levels too high, so such a compound's gap is typically 0.6 to 1.1 eV too narrow, and can close."], "caution": "Some of these results are doubtful; see the notes after them.", "structure": {"cell": {"a": 4.04, "b": 13.947, "c": 13.92}, "sites": [["Rb", "4c", 0, 0.1059, 0.25], ["Sm", "8f", 0, 0.3654, 0.0615], ["Cu", "4c", 0, 0.8346, 0.25], ["S", "4a", 0, 0, 0], ["S", "4c", 0, 0.4236, 0.25], ["S", "8f", 0, 0.2605, 0.6118]], "relaxed_in": "r²SCAN", "starting_structure": "a measured one from the Crystallography Open Database"}, "values": {"sites": {"Rb": {"Vzz_1e21_V_per_m2": -1.93, "asymmetry": 0.14, "isotope": "87Rb", "quadrupole_coupling_size_MHz": 6.24, "highest_NQR_line_MHz": 3.13}, "Sm": {"Vzz_1e21_V_per_m2": null}, "Cu": {"Vzz_1e21_V_per_m2": -2.5, "asymmetry": 0.64, "Vzz_axis": "along a", "isotope": "63Cu", "quadrupole_coupling_size_MHz": 13.3, "highest_NQR_line_MHz": 7.08}, "S1": {"Vzz_1e21_V_per_m2": -1.8, "asymmetry": 0.86, "isotope": "33S", "quadrupole_coupling_size_MHz": 3.02, "highest_NQR_line_MHz": 1.69}, "S2": {"Vzz_1e21_V_per_m2": 5.54, "asymmetry": 0.34, "isotope": "33S", "quadrupole_coupling_size_MHz": 9.3, "highest_NQR_line_MHz": 4.74}, "S3": {"Vzz_1e21_V_per_m2": 3.58, "asymmetry": 0.34, "isotope": "33S", "quadrupole_coupling_size_MHz": 6.0, "highest_NQR_line_MHz": 3.06}}}, "ground_state": {"method": "r²SCAN", "program": "our DFT code", "energy_above_hull_meV_per_atom": 0, "magnetic_order_without_4f_moments": "none"}, "notes_on_the_results": {"notes": ["In 10²¹ V/m², Vzz comes out as +1.71 (asymmetry 0.35) at Sm. That isn't given as a value, since the 4f electrons are frozen as a round shell, which leaves out their own gradient.", "By Löwdin's projections, Cu's d orbitals hold 9.78 electrons, and dxy + dx²−y² − (dxz + dyz)/2 − dz² is −0.03, with z along the axis of Vzz. These counts move charge from anions to cations, so they compare only between sites with like neighbours, and to about 0.03 electron. A positive imbalance makes Vzz more positive, but uneven p orbitals, which aren't counted, often outweigh it.", "Where the asymmetry is near 1, Vzz's sign and axis say little."]}, "run_times": {"this_property": ["Our DFT code, r²SCAN single point with electric field gradients (16 atoms, 96 k-points): 23 s on 4 vCPUs (AMD EPYC).", "Our DFT code, r²SCAN single point (16 atoms, 96 k-points): 31 s on 4 vCPUs (AMD EPYC).", "Together these used 3.6 vCPU-minutes."]}}